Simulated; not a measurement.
{"formula": "Rh5In7", "space_group": "I4mm", "property": "electric field gradients and quadrupole couplings", "method": {"name": "r²SCAN", "program": "dft", "known_error": "In our tests on 74 crystals, 83 quadrupole couplings of various elements lay typically 10% from the measured ones, and within 25% four times in five, though small ones can be far off."}, "notes": ["The gradients are for atoms at rest. Vzz is the tensor's principal value of largest size. A coupling is the size of eQVzz/h, for the isotope's tabulated quadrupole moment Q (Stone, IAEA, INDC(NDS)-0833, 2021). A site's number counts its element's sites in the structure's order.", "Spin–orbit coupling is left out, which can move the gradients at and beside In. In our tests it moved some heavy elements' by next to nothing, and Bi's in Bi₂Se₃ by over half."], "caution": "Some of these results are doubtful; see the notes after them.", "values": {"sites": {"Rh1": {"Vzz_1e21_V_per_m2": 5.09, "asymmetry": 0.0}, "Rh2": {"Vzz_1e21_V_per_m2": 2.76, "asymmetry": 0.59}, "In1": {"Vzz_1e21_V_per_m2": -18.6, "asymmetry": 0.0, "Vzz_axis": "along c (towards a neighbouring Rh)", "isotope": "115In", "quadrupole_coupling_size_MHz": 348, "highest_NQR_line_MHz": 58.0}, "In2": {"Vzz_1e21_V_per_m2": -0.55, "asymmetry": 0.95, "Vzz_axis": "along c", "isotope": "115In", "quadrupole_coupling_size_MHz": 10.3, "highest_NQR_line_MHz": 1.58}, "In3": {"Vzz_1e21_V_per_m2": -19.9, "asymmetry": 0.69, "Vzz_axis": "at 27° to its shortest bond (to Rh)", "isotope": "115In", "quadrupole_coupling_size_MHz": 371, "highest_NQR_line_MHz": 59.3}}}, "structure": {"cell": {"a": 8.684, "c": 6.264}, "sites": [["Rh", "2a", 0, 0, 0], ["Rh", "8d", 0.2399, 0, 0.2831], ["In", "2a", 0, 0, 0.5814], ["In", "4b", 0, 0.5, 0.0425], ["In", "8c", 0.217, 0.217, 0.9574]], "relaxed_in": "r²SCAN", "starting_structure": "a calculated one from the Alexandria database"}, "ground_state": {"method": "r²SCAN", "program": "dft", "energy_above_hull_meV_per_atom": 105, "magnetic_order": "none"}, "notes_on_the_results": {"notes": ["At In2, a coarser mesh of k-points changes the gradient by 17%.", "By Löwdin's projections, In1's p orbital along the axis of Vzz holds 0.71 electrons, and the two across it 0.52 each on average; In2's p orbital along the axis of Vzz holds 0.64 electrons, and the two across it 0.64 each on average; In3's p orbital along the axis of Vzz holds 0.78 electrons, and the two across it 0.58 each on average. These counts move charge from anions to cations, so they compare only between sites with like neighbours, and to about 0.03 electron. In our tests an imbalance of under 0.2 electron followed the gradient poorly.", "At Rh1 and Rh2, a coarser mesh of k-points may change the gradient by up to a quarter, or by 0.04 × 10²¹ V/m² where it is small.", "Where the asymmetry is near 1, Vzz's sign and axis say little."]}, "run_times": {"this_property": ["r²SCAN single point with electric field gradients (12 atoms, 864 k-points): 24 s on 16 vCPUs (Intel Xeon).", "r²SCAN single point with electric field gradients (12 atoms, 360 k-points): 59 s on 4 vCPUs (Intel Xeon).", "r²SCAN single point (12 atoms, 360 k-points): 42 s on 4 vCPUs (Intel Xeon).", "Together these used 13 vCPU-minutes."]}}